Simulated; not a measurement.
{"formula": "CuSe3I", "space_group": "R-3m", "property": "band gap", "method": {"name": "HSE06, without phonons or spin–orbit coupling, but for the values that name the coupling", "program": "dft", "known_error": "In our tests on 80 compounds of Cu or Ag, HSE06 missed the measured gap by 0.35 eV on average, and was usually too narrow."}, "notes": ["HSE06's band edges were sought on its k-mesh, at points where the ground state's bands lie at or near their edges, and where its own levels pointed to a narrower gap. So a place that symmetry doesn't fix is usually taken from those bands, and is only rough.", "The change that spin–orbit coupling makes to the gap is from HSE06 made self-consistent with it.", "Coordinates of k are in the reciprocal axes of the conventional cell."], "structure": {"cell": {"a": 14.045, "c": 14.22}, "sites": [["Cu", "18h", 0.1649, 0.8351, 0.2207], ["Se", "18h", 0.0866, 0.9134, 0.1186], ["Se", "18h", 0.087, 0.913, 0.5404], ["Se", "18h", 0.088, 0.912, 0.8062], ["I", "18f", 0.3501, 0, 0]], "relaxed_in": "r²SCAN+rVV10", "starting_structure": "a measured one from the Crystallography Open Database"}, "values": {"band_gap_eV": 2.01, "gap_type": "indirect", "valence_top_at": "zone-boundary point k = (0, 1, 0.5)", "conduction_bottom_at": "zone-boundary point k = (0.5, 0.5, 0)", "least_direct_gap_eV": 2.18, "least_direct_gap_at": "near k = (0.48, 0.52, 0.09)", "band_gap_with_spin_orbit_eV": 1.93, "least_direct_gap_with_spin_orbit_eV": 2.08}, "measured": ["Measured: band gap 1.95 eV.", "Measured: optical gap 2.0 eV (single crystal, 298 K, approximate value, spectral reflectance)."], "ground_state": {"method": "r²SCAN+rVV10", "program": "dft", "energy_above_hull_meV_per_atom": 0, "band_gap_eV": 1.29, "band_gap_with_spin_orbit_eV": 1.24, "magnetic_order": "none"}, "run_times": {"this_property": ["HSE06 single point with band energies (30 atoms, 2×2×2 k-mesh, bands at 1 k-point): 24 s on 32 vCPUs (AMD EPYC).", "HSE06+SOC single point with band energies (30 atoms, 2×2×2 k-mesh, bands at 1 k-point): 4.3 min on 32 vCPUs (AMD EPYC).", "Together these used 2.5 vCPU-hours."]}}